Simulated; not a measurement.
{"formula": "Ta2ReBe2", "space_group": "P4/mbm", "property": "electric field gradients and quadrupole couplings", "method": {"name": "r²SCAN", "program": "dft", "known_error": "In our tests on 74 crystals, 83 quadrupole couplings of various elements lay typically 10% from the measured ones, and within 25% four times in five, though small ones can be far off."}, "notes": ["The gradients are for atoms at rest. Vzz is the tensor's principal value of largest size. A coupling is the size of eQVzz/h, for the isotope's tabulated quadrupole moment Q (Stone, IAEA, INDC(NDS)-0833, 2021). The gradients are calculated with harder PAW data than usual, which can change the gradients at elements other than Re by about a tenth.", "Spin–orbit coupling is left out, which can move the gradients at and beside Ta and Re. In our tests it moved some heavy elements' by next to nothing, and Bi's in Bi₂Se₃ by over half."], "caution": "Some of these results are doubtful; see the notes after them.", "values": {"sites": {"Ta": {"Vzz_1e21_V_per_m2": -1.31, "asymmetry": 0.52, "isotope": "181Ta", "quadrupole_coupling_size_MHz": 100, "highest_NQR_line_MHz": 20.9}, "Re": {"Vzz_1e21_V_per_m2": 26.7, "asymmetry": 0.0, "Vzz_axis": "along c", "isotope": "187Re", "quadrupole_coupling_size_MHz": 1251, "highest_NQR_line_MHz": 375}, "Be": {"Vzz_1e21_V_per_m2": 0.2, "asymmetry": 0.06, "isotope": "9Be", "quadrupole_coupling_size_MHz": 0.255, "highest_NQR_line_MHz": 0.127}}}, "structure": {"cell": {"a": 6.305, "c": 3.276}, "sites": [["Ta", "4g", 0.1782, 0.6782, 0], ["Re", "2b", 0, 0, 0.5], ["Be", "4h", 0.3819, 0.8819, 0.5]], "relaxed_in": "r²SCAN", "starting_structure": "a calculated one from the Open Quantum Materials Database"}, "ground_state": {"method": "r²SCAN", "program": "dft", "energy_above_hull_meV_per_atom": 0, "magnetic_order": "none"}, "notes_on_the_results": {"notes": ["By Löwdin's projections, Re's d orbitals hold 5.83 electrons, and dxy + dx²−y² − (dxz + dyz)/2 − dz² is +0.01, with z along the axis of Vzz. These counts move charge from anions to cations, so they compare only between sites with like neighbours, and to about 0.03 electron. A positive imbalance makes Vzz more positive, but uneven p orbitals, which aren't counted, often outweigh it.", "At Ta and Be, a coarser mesh of k-points may change the gradient by up to a quarter, or by 0.04 × 10²¹ V/m² where it is small."]}, "run_times": {"this_property": ["r²SCAN single point with electric field gradients (10 atoms, 2,916 k-points, 800 eV cutoff): 65 s on 16 vCPUs (Intel Xeon).", "r²SCAN single point with electric field gradients (10 atoms, 1,372 k-points, 800 eV cutoff): 2.4 min on 4 vCPUs (Intel Xeon).", "r²SCAN single point (10 atoms, 640 k-points): 19 s on 4 vCPUs (Intel Xeon).", "Together these used 28 vCPU-minutes."]}}